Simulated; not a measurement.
{"formula": "Ta5Nb5W2", "space_group": "C2/m", "property": "plasma frequency and Fermi velocity", "method": {"name": "r²SCAN", "program": "The DFT code and BoltzTraP2 26.3.1", "known_error": "In our tests on 28 metals, its plasma frequencies missed the measured ones by 13% in the median and were mostly too high, most of all in the magnets Fe and FeSn, at 1.7 and 2.6 times the measured."}, "notes": ["The sums over the Fermi surface are at 300 K, without spin–orbit coupling. The plasma frequency is Drude's, unscreened. All electrons are taken to have one mean free path λ, which isn't calculated. Correlations that make electrons heavier are left out."], "caution": "Some of these results are doubtful; see the notes after them.", "structure": {"cell": {"a": 9.842, "b": 4.637, "c": 9.813, "beta": 109.37}, "sites": [["Ta", "2a", 0, 0, 0], ["Ta", "4i", 0.162, 0, 0.5037], ["Ta", "4i", 0.2545, 0, 0.254], ["Nb", "2d", 0, 0.5, 0.5], ["Nb", "4i", 0.3276, 0, 0.9942], ["Nb", "4i", 0.4219, 0, 0.7507], ["W", "4i", 0.0821, 0, 0.751]], "relaxed_in": "r²SCAN", "starting_structure": "a calculated one from the Alexandria database"}, "values": {"plasma_frequency_eV": 5.33, "rms_fermi_velocity_1e5_m_per_s": 4.22, "resistivity_times_mean_free_path_1e-16_ohm_m2": 7.96, "lowest_plasma_frequency_eV": 4.89, "highest_plasma_frequency_eV": 5.57, "resistivity_times_mean_free_path_along_best_axis_1e-16_ohm_m2": 7.37, "resistivity_times_mean_free_path_along_worst_axis_1e-16_ohm_m2": 9.18}, "ground_state": {"method": "r²SCAN", "program": "dft", "energy_above_hull_meV_per_atom": 8, "magnetic_order": "none"}, "notes_on_the_results": {"notes": ["The plasma frequency is 5.57 eV at 2° from the normal to the ab plane, 5.50 along b and 4.89 at 2° from a, with a root mean square of 5.33. On their own k-mesh, these sums have 1.07 states per eV and atom at the Fermi level.", "The resistivity times λ is 7.37 × 10⁻¹⁶ Ω m² at 3° from the normal to the ab plane, 7.57 along b and 9.18 at 3° from a, with a harmonic mean of 7.96.", "These figures aren't quite converged: between the two densest k-meshes that were used, the lowest, the middle and the highest plasma frequency differ by 0.17, 0.26 and 0.14 eV, and their root mean square by 4%.", "A check of the slopes at some points suggests that the interpolation makes the plasma frequency about 4% too low."]}, "run_times": {"this_property": ["r²SCAN single point with band energies, 30 runs (12 atoms, 240 k-points): from 19 s (bands at 94 k-points) to 56 s (bands at 1,152 k-points) on 16 vCPUs, summing to 20 min.", "BoltzTraP2, band interpolation and Boltzmann transport, 4 runs (12 atoms): from 5 s (11 bands, 94 irreducible k-points) to 29 s (12 bands, 2,046 irreducible k-points) on 4 vCPUs (AMD EPYC), summing to 48 s.", "BoltzTraP2, band interpolation and Boltzmann transport, 2 runs (12 atoms, 12 bands): 86 s (5,762 irreducible k-points) and 11 min (16,502 irreducible k-points) on 32 vCPUs (Intel Xeon).", "Together these used 12 vCPU-hours."]}}